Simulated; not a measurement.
{"formula": "LaIn3S6", "space_group": "P2_1/m", "property": "dielectric response", "method": {"name": "r²SCAN perturbation theory, at 0 K", "program": "dft", "known_error": "In our tests against measurements, in r²SCAN, electronic permittivities of main-group and closed-shell compounds were typically 4% too high (65 crystals), and static ones from 20 to 40 were 16% off (20, mostly measured at room temperature)."}, "notes": ["In our tests on crystals that have gaps under 1.5 eV and no Pb or Bi, the electronic permittivity was up to 40% off.", "The indices and the reflectance, at normal incidence, hold well below the gap and above the vibrations, and the polarisability is by Clausius and Mossotti's relation. A single permittivity is a mean over directions, and the single index and the reflectance follow from the mean electronic permittivity. The principal indices are listed lowest first, and the birefringence is their spread.", "Tensors have x along a and y in the plane of a and b, and a Born tensor is that of the atom at its site's listed position, with a row for each direction of the field. An element's sites are numbered in the structure's order.", "The listed frequencies are harmonic, at Γ and transverse, with each degenerate set given once. Stability away from Γ wasn't calculated.", "The remaining notes are on the crystal's structure and ground state.", "The gap in r²SCAN is typically 20 to 30% too narrow, by our tests."], "caution": "Some of these results are doubtful; see the notes after them.", "values": {"static_permittivity": 20.9, "electronic_permittivity": 7.57, "ionic_permittivity": 13.3, "refractive_index": 2.75, "principal_refractive_indices": [2.677, 2.786, 2.788], "birefringence": 0.112, "reflectance_below_the_gap": 0.218, "electronic_polarisability_Å3_per_formula_unit": 37.1, "static_permittivity_tensor": [[19.6, 0, -2.1], [0, 21.0, 0], [-2.1, 0, 22.2]], "electronic_permittivity_tensor": [[7.78, 0, -0.01], [0, 7.76, 0], [-0.01, 0, 7.17]], "born_charges_e": [{"site": "La", "mean": 4.15, "tensor": [[4.27, 0, -0.2], [0, 4.4, 0], [0.19, 0, 3.76]]}, {"site": "In1", "mean": 3.66, "tensor": [[3.6, 0, 0.43], [0, 4.05, 0], [0.86, 0, 3.32]]}, {"site": "In2", "mean": 3.88, "tensor": [[3.57, 0, -0.28], [0, 4.12, 0], [-0.65, 0, 3.94]]}, {"site": "In3", "mean": 3.67, "tensor": [[3.87, 0, 0.58], [0, 3.9, 0], [0.2, 0, 3.24]]}, {"site": "S1", "mean": -2.06, "tensor": [[-2.07, 0, -0.29], [0, -2.35, 0], [-0.3, 0, -1.75]]}, {"site": "S2", "mean": -2.39, "tensor": [[-2.99, 0, -0.27], [0, -2.38, 0], [-0.01, 0, -1.82]]}, {"site": "S3", "mean": -2.63, "tensor": [[-2.51, 0, 0.47], [0, -2.38, 0], [0.38, 0, -3.0]]}, {"site": "S4", "mean": -2.73, "tensor": [[-3.19, 0, -0.32], [0, -2.96, 0], [-0.23, 0, -2.03]]}, {"site": "S5", "mean": -2.7, "tensor": [[-1.97, 0, 0.12], [0, -3.04, 0], [0.07, 0, -3.08]]}, {"site": "S6", "mean": -2.84, "tensor": [[-2.57, 0, -0.25], [0, -3.37, 0], [-0.51, 0, -2.59]]}], "infrared_active_frequencies_cm-1": [45, 57, 68, 71, 79, 83, 118, 127, 137, 145, 168, 172, 177, 188, 195, 196, 199, 218, 223, 249, 253, 268, 275, 281, 296, 301, 323], "permittivity_that_each_adds": [0.47, 0.6, 0.03, 0.13, 0.25, 1.34, 0.45, 0.11, 0.73, 0.44, 0.6, 0.15, 1.57, 2.76, 0.48, 1.4, 0.08, 0.36, 0.77, 0.17, 0.2, 0.1, 0.05, 0.01, 0.01, 0.02, 0.04], "other_optical_frequencies_cm-1": [50, 55, 61, 66, 68, 76, 85, 93, 112, 116, 134, 144, 172, 179, 184, 202, 209, 218, 225, 231, 231, 244, 251, 257, 267, 275, 291, 295, 310, 333], "highest_polar_longitudinal_frequency_cm-1": 333}, "structure": {"cell": {"a": 11.044, "b": 3.921, "c": 11.359, "beta": 113.07}, "sites": [["La", "2e", 0.2094, 0.25, 0.0591], ["In", "2e", 0.3331, 0.25, 0.4487], ["In", "2e", 0.6015, 0.25, 0.1705], ["In", "2e", 0.9814, 0.25, 0.7028], ["S", "2e", 0.1028, 0.25, 0.4513], ["S", "2e", 0.2389, 0.25, 0.7923], ["S", "2e", 0.5585, 0.25, 0.3928], ["S", "2e", 0.5801, 0.25, 0.9246], ["S", "2e", 0.7555, 0.25, 0.7307], ["S", "2e", 0.9634, 0.25, 0.1074]], "relaxed_in": "r²SCAN", "starting_structure": "a calculated one from the Alexandria database"}, "ground_state": {"method": "r²SCAN", "program": "dft", "energy_above_hull_meV_per_atom": 31, "magnetic_order": "none"}, "notes_on_the_results": {"notes": ["The k-mesh may be coarse for the vibrations. It wasn't refined further, since a small error in their forces would change the static permittivity by under 4%.", "Of the 13.3 that the ions add to the mean permittivity, 2.76 comes from the vibration at 188 cm⁻¹ (kinetic energy 76% S and 19% La), 1.57 from that at 177 cm⁻¹ (84% S and 12% In) and 1.40 from that at 196 cm⁻¹ (84% S and 14% In). The lowest vibration that adds 0.1 or more is at 45 cm⁻¹ (69% In, 20% S and 10% La), and adds 0.47. The polar vibrations' mean frequency, weighted by what each adds and taken over inverse squares, is 114 cm⁻¹.", "The lowest optical vibration's kinetic energy is 69% In, 20% S and 10% La, and the highest one's 92% S.", "The structure's symmetry forbids piezoelectricity."]}, "run_times": {"this_property": ["r²SCAN DFPT Γ-point phonons, permittivity and Born charges with their ground state (20 atoms, 40 k-points, 120-point k-mesh for the density and further k-points of its own for the field's response): 5.0 min on 16 vCPUs (Intel Xeon)."]}}